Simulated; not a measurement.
{"formula": "Sb2O3", "space_group": "Fd-3m", "property": "relaxed structure and ground state", "method": {"name": "r²SCAN", "program": "ABINIT 10.8.3", "in_general": "The crystal is relaxed with density functional theory in ABINIT, a plane-wave PAW code, using r²SCAN, a meta-GGA functional, with spin. DFT starts from a learned potential's guess (PET-MAD or PET-OMat) where that lies near the starting structure, and from the starting structure too where the guess goes far. A few collinear magnetic orders are tried wherever a moment survives, and the relaxation keeps the starting symmetry unless such an order lowers it. All this is at 0 K, for perfectly ordered crystals, without zero-point energy, spin–orbit coupling, a Hubbard U or long-range dispersion forces. ABINIT's PAW files are the JTH set, which was made with PBE.", "caveats": ["With this program's PAW files, the formation energies of some oxides, nitrides and fluorides lay 0.04 to 0.07 eV per atom from another program's in tests."]}, "structure": {"origin_choice": 2, "cell": {"a": 11.296}, "sites": [["Sb", "32e", 0.2383, 0.2383, 0.2383], ["O", "48f", 0.3085, 0.125, 0.125]], "relaxed_in": "r²SCAN", "starting_structure": "a measured one from the Crystallography Open Database", "before_relaxation": {"space_group": "Fd-3m", "origin_choice": 2, "cell": {"a": 11.152}, "sites": [["Sb", "32e", 0.2397, 0.2397, 0.2397], ["O", "48f", 0.3113, 0.125, 0.125]]}}, "values": {"volume_Å3_per_atom": 18.02, "density_g_per_cm3": 5.37, "formation_energy_eV_per_atom": -1.412, "band_gap_eV": 3.67, "least_direct_gap_eV": 3.86, "magnetic_order": "none"}, "measured": ["Measured at an unlisted temperature: a = 11.152 Å (Svensson, Acta Crystallographica B, 1975; COD 9007609). The relaxed volume is 3.9% larger. In the measured cell, the relaxed fractional coordinates put every atom within 0.04 Å of its measured place."], "notes_on_the_results": {"notes": ["Relaxed Sb₂O₃: space group Fd-3m, 20 atoms in the primitive cell, 18.02 Å³ per atom, 5.37 g/cm³", "Neighbours: Sb has 3 O at 1.98 Å [SbO₃ trigonal pyramid]. O has 2 Sb at 1.98 Å (133° apart). The shortest Sb–Sb distance is 3.62 Å.", "The strongest bonds, judged by their lengths, form separate Sb₄O₆ groups, and the shortest contact between those is Sb–O at 2.98 Å.", "Formation energy: −1.412 eV per atom, from rhombohedral Sb (space group R-3m) and O₂ molecules.", "Magnetism: no moments survive from a start with parallel spins.", "Band gap (r²SCAN): 3.67 eV, indirect, from a point near k = (0.67, 0.67, 0) to Γ. The least direct gap is 3.86 eV, at a point near k = (0.22, 0, 0). Here k is in the reciprocal axes of the conventional cell."]}, "run_times": {"this_calculation": ["ABINIT, r²SCAN single point (20 atoms, 16 k-points, spin-polarised, light settings): 6.2 min on 16 vCPUs (Intel Xeon).", "The learned potential PET-OMat, finite-difference Hessian to precondition DFT's relaxation, 2 runs (20 atoms): 10 to 11 s each on 4 vCPUs (Intel Xeon).", "ABINIT, r²SCAN relaxation, 2 runs (20 atoms): 16 min (16 k-points, 4 steps) and 16 min (4×4×4 k-mesh, 3 steps) on 16 vCPUs (Intel Xeon).", "ABINIT, r²SCAN single point with band energies, 2 runs (20 atoms, 3×3×3 k-mesh): 6.1 min (bands at 19 k-points) and 8.9 min (bands at 39 k-points) on 16 vCPUs (Intel Xeon).", "Together these used 14 vCPU-hours."]}}